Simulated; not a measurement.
{"material": "amorphous Sc₂O₃", "defect": "H in place of O", "method": "These results are calculated by density functional theory, in the hybrid HSE06 unless a key names another functional. The film is modelled by 6 periodic cells, with no surface, which were chosen from 11 for a low energy and a wide gap. First the learned potential PET-MAD-S 1.6 quenched them from the melt at about 300 K/ps, with springs to keep hot anions from pairing. r²SCAN then aged each by keeping whichever of over 100 local disturbances lowered it, and r²SCAN+rVV10 relaxed it to zero stress. Plain r²SCAN then relaxed its atoms once more. Each site is a random O atom of a cell. The film only relaxes about the defect, and isn't melted or annealed with it, so an impurity that was there during growth may be bonded otherwise. Our plane-wave PAW DFT code relaxed each charge at fixed volume and spin, first in r²SCAN (500 eV) from distorted starts and from the neighbouring charges' structures, and then in HSE06 (450 eV) from the best of those, at Γ. Spin–orbit coupling and zero-point motion are left out. Charged cells have Kumagai and Oba's correction, and vertical levels that of Gake et al., both in our own code, with the film's dielectric constants from perturbation theory in r²SCAN, at Γ in one to three of its cells.", "known_error": "In our tests, mostly on vacancies, H and main-group guests in oxides and nitrides, a site's thermodynamic level in HSE06 moved by 0.05 eV in VASP at the same structures (root mean square), by 0.2 in a cell four times as large, and by 0.2 with 60% more starts, which moved a mean of six sites by 0.1. Most hardly moved, and a few by 1 eV or more. Those starts moved HSE06's vertical levels by 0.4 eV, and formation energies in both HSE06 and r²SCAN by 0.2, apart from two sites in Si₃N₄. Where we compared them, HSE06's gaps of such cells lay from about 1.5 eV under measured ones (SiO₂ and AlN) to about 1 over (Nb₂O₅), so whether a level near an edge is in a real film's gap isn't settled.", "check_against_measurements": "In HSE06, eleven vertical levels in amorphous oxides were 0.9 eV from measured absorption, photoemission and detrapping energies (root mean square), which misses our bar of 0.6, though an absorption also has the attraction that these leave out. The error in a change was 1.2 eV, against 2.1 for predicting none. HSE06's thermodynamic levels in two silicate glasses failed against redox potentials in melts: under 80% of pairs were in order, and changes were worse than predicting none. A melt compensates each charge and these cells don't, and the errors follow the defect's charge, by about 1 eV for each unit.", "definitions": "A level is the Fermi level at which two relaxed charges are equal in energy, whatever barrier lies between them. A vertical level keeps the atoms of its first charge, and has no attraction between electron and hole. Each method's edges are its own highest filled and lowest empty levels of the same cell with nothing added. They can be tail states, and they and the film's own traps can lie on the miscoordinated atoms that a fast quench leaves. U is the level at which a charge gains an electron less that at which it loses one. It is given only at sites where every carrier is on or beside the defect, so its mean needn't be the difference of the mean levels. A carrier counts as spread if under about half of it lies in a sphere of 15 atoms' volume. So small a cell can't hold a shallow, hydrogen-like state. A state with no unpaired electron is spin-restricted. Each method has its own state of each charge, which is the lowest that it found, except that one with a spread carrier has to be 0.7 eV lower to count, and one with a carrier trapped elsewhere 0.5 eV. Charges that weren't tried can be lower, as the film itself can trap further carriers. A bond is any contact within 0.45 Å of the covalent radii's sum that no third atom bridges at over 80°. Formation energies have the Fermi level at the method's own valence edge, and exchange atoms with H₂ molecules and O₂ molecules. They leave out what the glass itself gained, where undoing the defect shows a gain.", "charges_tried": ["+1", "0", "−1"], "sites": 6, "levels": [{"charges": "+1/0", "above_valence_edge_in_hse06_ev": {"mean": 4.84, "standard_deviation": 0.14, "sites": 6}, "below_conduction_edge_in_hse06_ev": {"mean": 0.65, "standard_deviation": 0.1, "sites": 6}, "above_valence_edge_by_site_in_hse06_ev": [4.77, 4.96, 4.69, 4.98, 4.69, 4.92], "above_valence_edge_in_r2scan_ev": {"mean": 3.94, "standard_deviation": 0.13, "sites": 6}, "notes_on_hse06": ["At all 6 sites the spin changes on the atoms beside the H, and hardly on the H itself."]}, {"charges": "0/−1", "above_valence_edge_in_hse06_ev": {"mean": 4.85, "standard_deviation": 0.1, "sites": 6}, "below_conduction_edge_in_hse06_ev": {"mean": 0.64, "standard_deviation": 0.14, "sites": 6}, "above_valence_edge_by_site_in_hse06_ev": [4.88, 4.89, 4.68, 4.92, 4.95, 4.78], "above_valence_edge_where_all_carriers_are_on_or_beside_the_defect_in_hse06_ev": {"mean": 4.88, "standard_deviation": 0.06, "sites": 5}, "above_valence_edge_in_r2scan_ev": {"mean": 4.01, "standard_deviation": 0.14, "sites": 6}, "notes_on_hse06": ["At 5 of the 6 sites the spin changes on the atoms beside the H, and hardly on the H itself.", "At 1 of the 6 sites a carrier lies mainly on the film's atoms beyond the defect's first neighbours at charge −1, in a trap that the film has anyway or that the defect made."]}, {"charges": "+1/−1", "above_valence_edge_in_hse06_ev": {"mean": 4.84, "standard_deviation": 0.09, "sites": 6}, "below_conduction_edge_in_hse06_ev": {"mean": 0.64, "standard_deviation": 0.1, "sites": 6}, "above_valence_edge_by_site_in_hse06_ev": [4.82, 4.93, 4.68, 4.95, 4.82, 4.85], "above_valence_edge_where_all_carriers_are_on_or_beside_the_defect_in_hse06_ev": {"mean": 4.87, "standard_deviation": 0.06, "sites": 5}, "above_valence_edge_in_r2scan_ev": {"mean": 3.98, "standard_deviation": 0.12, "sites": 6}, "notes_on_hse06": ["At 1 of the 6 sites a carrier lies mainly on the film's atoms beyond the defect's first neighbours at charge −1, in a trap that the film has anyway or that the defect made."]}], "vertical_levels": [{"from_charge": "0", "to_charge": "+1", "above_valence_edge_in_hse06_ev": {"mean": 3.61, "standard_deviation": 0.16, "sites": 6}, "below_conduction_edge_in_hse06_ev": {"mean": 1.87, "standard_deviation": 0.22, "sites": 6}, "above_valence_edge_by_site_in_hse06_ev": [3.54, 3.69, 3.63, 3.82, 3.65, 3.34]}, {"from_charge": "0", "to_charge": "−1", "above_valence_edge_in_hse06_ev": {"mean": 5.59, "standard_deviation": 0.21, "sites": 2}, "below_conduction_edge_in_hse06_ev": {"mean": 0.0, "standard_deviation": 0.1, "sites": 2}, "above_valence_edge_by_site_in_hse06_ev": [null, 5.74, null, null, null, 5.44], "notes_on_hse06": ["At 4 of the 6 sites there is no value, as a carrier lay away from the defect, the orbital nearest the gap wasn't the defect's, the changed state wasn't found on it, or a calculation failed. The mean leaves such sites out.", "At 1 of the 6 sites it lies within the conduction band."]}, {"from_charge": "−1", "to_charge": "0", "above_valence_edge_in_hse06_ev": {"mean": 3.92, "standard_deviation": 0.2, "sites": 5}, "below_conduction_edge_in_hse06_ev": {"mean": 1.6, "standard_deviation": 0.26, "sites": 5}, "above_valence_edge_by_site_in_hse06_ev": [3.96, 3.96, null, 3.58, 4.11, 3.97], "notes_on_hse06": ["At 1 of the 6 sites there is no value, as a carrier lay away from the defect, the orbital nearest the gap wasn't the defect's, the changed state wasn't found on it, or a calculation failed. The mean leaves such sites out."]}], "u_by_charge_in_hse06_ev": {"0": {"mean": 0.02, "standard_deviation": 0.16, "sites": 5}}, "states_in_hse06": [{"charge": "+1", "sites_where_it_is_the_lowest_of_the_charges_tried_somewhere_in_the_gap": 6, "sites_by_unpaired_electrons": {"0": 6}, "bonds_of_the_added_H": {"Sc": {"mean_number": 3.3, "mean_length_angstrom": 2.15}}, "formation_energy_in_hse06_ev": {"mean": 1.11, "standard_deviation": 0.1, "sites": 6}, "formation_energy_in_r2scan_ev": {"mean": 2.08, "standard_deviation": 0.09, "sites": 6}}, {"charge": "0", "sites_by_where_its_carriers_lie": {"on or beside the defect": 6}, "sites_where_it_is_the_lowest_of_the_charges_tried_somewhere_in_the_gap": 2, "sites_by_unpaired_electrons": {"1": 6}, "sites_by_element_with_most_spin": {"Sc": 6}, "spin_on_the_added_H_where_the_state_has_unpaired_electrons": {"mean": 0.12, "standard_deviation": 0.03, "sites": 6}, "bonds_of_the_added_H": {"Sc": {"mean_number": 3.8, "mean_length_angstrom": 2.17}}, "formation_energy_in_hse06_ev": {"mean": 5.95, "standard_deviation": 0.15, "sites": 6}, "formation_energy_in_r2scan_ev": {"mean": 6.02, "standard_deviation": 0.14, "sites": 6}}, {"charge": "−1", "sites_by_where_its_carriers_lie": {"on or beside the defect": 5, "some trapped elsewhere in the film": 1}, "sites_where_it_is_the_lowest_of_the_charges_tried_somewhere_in_the_gap": 6, "sites_by_unpaired_electrons": {"0": 6}, "the_guests_spin_and_bonds_are_of": "the 5 of these sites with no carrier elsewhere", "bonds_of_the_added_H": {"Sc": {"mean_number": 3.8, "mean_length_angstrom": 2.1}}, "formation_energy_in_hse06_ev": {"mean": 10.79, "standard_deviation": 0.2, "sites": 6}, "formation_energy_in_r2scan_ev": {"mean": 10.03, "standard_deviation": 0.23, "sites": 6}}], "film": {"cells": 6, "atoms_in_a_cell": {"O": 63, "Sc": 42}, "atoms_of_all_its_cells_by_number_of_bonds_in_r2scan": {"O": {"3": 54, "4": 289, "5": 35}, "Sc": {"5": 50, "6": 171, "7": 31}}, "density_in_r2scan_rvv10_g_per_cm3": 3.82, "static_dielectric_constant_in_r2scan": 20.23, "electronic_dielectric_constant_in_r2scan": 4.37, "gap_in_hse06_ev": 5.48, "gap_in_r2scan_ev": 4.2, "cells_found_to_trap_one_hole_stably_with_nothing_added_in_hse06": "6 of 6", "level_of_that_hole_above_valence_edge_in_hse06_ev": {"mean": 0.9, "standard_deviation": 0.07, "sites": 6}, "cells_found_to_trap_one_electron_stably_with_nothing_added_in_hse06": "6 of 6", "level_of_that_electron_above_valence_edge_in_hse06_ev": {"mean": 4.99, "standard_deviation": 0.14, "sites": 6}}, "run_times": ["a batch of r²SCAN relaxations in our DFT code, 82 runs (105 atoms): 13 to 550 s each on 16 vCPUs (AMD EPYC, Intel Xeon).", "a batch of HSE06 relaxations in our DFT code, 35 runs (2 to 105 atoms): 13 to 640 s each on 16 vCPUs (AMD EPYC).", "a batch of HSE06 single points in our DFT code, 6 runs (105 atoms): 38 to 136 s each on 16 vCPUs (AMD EPYC)."]}